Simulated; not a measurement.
{"formula": "La2Pd6AuB", "space_group": "C2/m", "property": "plasma frequency and Fermi velocity", "method": {"name": "r²SCAN", "program": "The DFT code and BoltzTraP2 26.3.1", "known_error": "In our tests on 28 metals, its plasma frequencies missed the measured ones by 13% in the median and were mostly too high, most of all in the magnets Fe and FeSn, at 1.7 and 2.6 times the measured."}, "notes": ["BoltzTraP2 interpolated the bands from 320 irreducible k-points. The sums over the Fermi surface are at 300 K, without spin–orbit coupling. The plasma frequency is Drude's, unscreened. All electrons are taken to have one mean free path λ, which isn't calculated. Correlations that make electrons heavier are left out."], "values": {"plasma_frequency_eV": 2.79, "rms_fermi_velocity_1e5_m_per_s": 4.62, "resistivity_times_mean_free_path_1e-16_ohm_m2": 30.5, "lowest_plasma_frequency_eV": 2.64, "highest_plasma_frequency_eV": 2.89, "resistivity_times_mean_free_path_along_best_axis_1e-16_ohm_m2": 28.7, "resistivity_times_mean_free_path_along_worst_axis_1e-16_ohm_m2": 33.5}, "structure": {"cell": {"a": 9.766, "b": 5.726, "c": 7.467, "beta": 114.28}, "sites": [["La", "4i", 0.264, 0, 0.8242], ["Pd", "4i", 0.2786, 0, 0.2999], ["Pd", "8j", 0.0439, 0.243, 0.3343], ["Au", "2a", 0, 0, 0], ["B", "2d", 0, 0.5, 0.5]], "relaxed_in": "r²SCAN", "starting_structure": "a calculated one from the Alexandria database"}, "ground_state": {"method": "r²SCAN", "program": "dft", "energy_above_hull_meV_per_atom": 34, "magnetic_order": "none"}, "notes_on_the_results": {"notes": ["The plasma frequency is 2.89 eV at 6° from the normal to the ab plane, 2.83 along b and 2.64 at 6° from a, with a root mean square of 2.79. On their own k-mesh, these sums have 0.27 states per eV and atom at the Fermi level.", "The resistivity times λ is 28.7 × 10⁻¹⁶ Ω m² at 9° from the normal to the ab plane, 29.6 along b and 33.5 at 9° from a, with a harmonic mean of 30.5."]}, "run_times": {"this_property": ["r²SCAN single point with band energies, 3 runs (10 atoms, 245 k-points): from 13 s (bands at 114 k-points) to 20 s (bands at 320 k-points) on 16 vCPUs (AMD EPYC), summing to 49 s.", "BoltzTraP2, band interpolation and Boltzmann transport, 2 runs (10 atoms, 4 bands): 3 s (114 irreducible k-points) and 4 s (320 irreducible k-points) on 4 vCPUs (AMD EPYC).", "Together these used 14 vCPU-minutes."]}}